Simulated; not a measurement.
{"defect": "interstitial O", "place": "8.3 Å into the Si from interface 1, stretched Si(001) under SiO₂", "stack": "SiO₂ on stretched Si(001)", "series": ["interstitial O beside site 64 in a stack of SiO₂ on Si(001) (model 3), and in stacks of the same bonding, by the stack's biaxial strain"], "model": "The clean cell has 208 atoms and is 11.1 × 11.1 Å in the plane. It repeats 18 Å of Si and 12 Å of amorphous SiO₂, with no vacuum. In the plane the Si is stretched by 1.5% from r²SCAN's lattice constant (a = 5.444 Å), and the oxide with it. The film is one small, fully bonded network of about 2.1 g/cm³, which stands in for the glass. The channel's atoms with one, two and three bonds to O number 2, 5 and 2 at interface 1, and 2, 5 and 0 at interface 2. The cell has the bonds of a model of SiO₂ on Si(001). That is one of 48 networks that were annealed by switching bonds under a model of springs, with six H atoms on chosen sorts of site. The learned potential PET-MAD relaxed the lowest, and r²SCAN chose among eight for a low energy, a clean gap, a small field in the channel and a usual density. The cell was aged until 47 anneals and pushes with PET-MAD proposed nothing that r²SCAN put 0.01 eV lower. r²SCAN then relaxed its atoms and its period. A real interface has many local structures, and this is only one. The disorder of so small a cell leaves a built-in field of about 0.5 V/nm in the film, in HSE06, which shifts its levels with depth.", "method": "Plane-wave PAW DFT in our DFT code, with waves that fade out about a cutoff of 510 eV and end at 561, the one k-point (¼, ¼, ¼) and 0.01 eV of Gaussian smearing. The meta-GGA r²SCAN and the screened hybrid HSE06 each relaxed all the atoms, at a fixed lattice. The learned potential PET-MAD, which knows no charge, relaxed 68 starts near this site and proposed 24 forms. Rough neutral single points, and then the relaxed states' orbitals, suggested which charges could be stable with the Fermi level between about -0.2 and 1.2 eV on HSE06's scale below. No charge past ±4 was tried, nor past ±2 in a cell that differs from the clean one only by an O atom or an added H. r²SCAN relaxed the likeliest forms, and some that were built by rule, with the charge +1, 0 or −2. In each charge that it held, it also relaxed any new form among the lowest two that another learned potential found from those forms and 32 or more distortions. That search had two rounds, whose starts and forms are counted together, repeats included. The second had more and other distortions, and handed up to twice as many forms to r²SCAN. HSE06 relaxed the lowest of them and further starts, with the charge +1 or 0. Each charge's lowest state was then solved again, in every functional, with a free spin and a search for lower electronic states. A charge counts only if it stays at the defect. Its periodic images are removed by this study's own solution of Komsa and Pasquarello's model, with a Gaussian charge and a fitted dipole between layers of calculated permittivity, lined up at the far atoms. As a check, HSE06 relaxed each state again in a cell of twice the area, without that search. A layer's band edges are calculated apart, in the same functional on a k-mesh, and lined up by the potential at its inner atoms. They are the bulk material's, and lack a thin layer's confinement, though a monolayer's are those of the lone sheet. A crystal's have r²SCAN's shift from spin–orbit coupling, which nothing else has, and a glass's lie in the tails of its bands. No energy has vibrations or temperature.", "known_errors": "Against 10 measured levels of dangling bonds at Si and SiC under SiO₂, HSE06 was 0.58 eV off on average (28% of the gap). That failed our check, as it did no better between like cases than predicting no change. On Si its +1/0 levels were on average 0.31 eV too low (28%), and its 0/−1 levels 0.13 eV too high (12%). On SiC those of a C adatom over a second-layer C, which may not be the measured centre, were 2.01 eV too high (62%). Against 46 measured levels of main-group defects in bulk crystals, placed in the middle of such stacks' channels, HSE06 gave a value for 43, and was 0.13 eV off on average (7% of the gap). That missed our marks, but beat predicting no change between like cases. Against 24 measured levels of transition metals placed likewise, HSE06 was 0.18 eV off on average (13% of the gap). That passed our check. Against 9 measured levels in insulators, which are less surely assigned, HSE06 gave a value for 7, and was 0.54 eV off on average (8% of the insulator's calculated gap), mostly too low. That missed our marks, but beat predicting no change between like cases. Against 36 measured valence offsets at insulators, HSE06 was 0.73 eV off on average (36% of their size), mostly too low. That missed our marks, but beat predicting no change between like cases. HSE06's isotropic hyperfine couplings were a median of 22% from 9 measured ones. That missed our marks, but beat predicting no change between like cases. A 4×4 k-mesh moved r²SCAN's formation energies of seven defects by up to 0.03 eV (about 1%) in a stack on Si that is 12 Å wide, and a Si vacancy's by 0.18 eV (about 5%) in one of 11 Å. The search for forms had one round unless the method says two, and it can miss a lower one, above all in a glass. After one round, a harder search put some charge over 0.1 eV lower in r²SCAN in 18 of 70 random defects, by 0.55 eV on average (19% of those formation energies) and up to 1.3. After two, a third round did so in 8 of 50 others, by 0.47 eV on average (23% of those formation energies) and up to 1.0. A state with fewer than two unpaired electrons had our DFT code's light search for lower electronic states, and its standard one lowered none of 180 such states. In 139 defects, VASP's r²SCAN levels on the same structures differed by 0.02 eV on average (0.8% of the first layer's HSE06 gap).", "notes": ["None of the other charges that were tried gave HSE06 a deep level in that range. This cell can't show a shallow level."], "conventions": "Edges, levels and orbitals count from each functional's own valence edge of Si, where that layer comes nearest to the defect. A formation energy has the Fermi level there, and exchanges atoms with O₂ molecules. Atoms keep their numbers in the clean stack. The near atoms' places count from the defect's centre, with z across the layers. Each is at its periodic image nearest that, so a bond may cross the cell's edge. An IAO charge is an atom's charge in our DFT code's intrinsic atomic orbitals.", "band_edges_eV": {"HSE06": {"Si": {"valence": 0.0, "conduction": 0.88}, "amorphous SiO₂": {"valence": -3.5, "conduction": 3.97}}, "HISS": {"Si": {"valence": 0.0, "conduction": 1.14}, "amorphous SiO₂": {"valence": -4.01, "conduction": 4.53}}, "TASK": {"Si": {"valence": 0.0, "conduction": 0.73}, "amorphous SiO₂": {"valence": -3.31, "conduction": 5.19}}, "r²SCAN": {"Si": {"valence": 0.0, "conduction": 0.51}, "amorphous SiO₂": {"valence": -2.92, "conduction": 3.44}}, "G₀W₀ from HSE06, in the bulk crystal, on HSE06's scale, with no like correction to the defect's levels": {"known_error": "G₀W₀'s edges aren't shown to be better than the hybrids'. It has no vertex terms or vibrations, its gap of Si is 1.41 eV, or 26% over the 1.12 measured at room temperature, and a start from r²SCAN made seven crystals' gaps 6 to 15% narrower.", "Si": {"valence": -0.55, "conduction": 0.61}}}, "lowest held charges as the Fermi level rises through the gap of Si": {"HSE06": ["0"], "HISS": ["0"], "TASK": ["0"], "r²SCAN": ["0"]}, "charge_states": [{"charge": "0", "formation_energy_eV": {"HSE06": -2.87, "HISS": -3.12, "r²SCAN": -3.06}, "in_HSE06": {"net_spin_moment_mu_B": 0, "atoms": [{"atom": "O209", "bonds_angstrom": {"Si64": 1.612, "Si55": 1.614}, "bond_angles_degrees": [166.6], "iao_charge": -0.92}, {"atom": "Si55", "bonds_angstrom": {"O209": 1.614, "Si61": 2.343, "Si47": 2.346, "Si46": 2.348}, "bond_angles_degrees": [95.7, 104.9, 107.9, 113.7, 115.0, 117.0], "iao_charge": 0.57, "iao_charge_in_the_clean_stack": 0.0}, {"atom": "Si64", "bonds_angstrom": {"O209": 1.612, "Si56": 2.329, "Si72": 2.331, "Si71": 2.343}, "bond_angles_degrees": [99.6, 102.6, 107.4, 114.2, 114.7, 115.9], "iao_charge": 0.57, "iao_charge_in_the_clean_stack": 0.0}], "new_bonds_angstrom": {"Si55–O209": 1.61, "Si64–O209": 1.61}, "broken_bonds_angstrom": {"Si55–Si64": 3.2}, "largest_move_of_a_host_atom_angstrom": {"within 5 Å": 0.43, "beyond": 0.11}, "included_correction_for_periodic_images_eV": 0.0, "near_atoms_angstrom": {"O209": [0.0, 0.0, 0.0], "Si64": [1.02, -0.8, 0.96], "Si55": [-0.85, 1.1, -0.82], "Si47": [-2.12, -0.45, -2.05], "Si71": [-0.52, -2.02, 2.24], "Si56": [2.29, -2.03, -0.56], "Si46": [0.75, 2.35, -2.0], "Si72": [2.24, 0.79, 2.15], "Si61": [-2.07, 2.36, 0.74], "Si39": [-0.62, -1.84, -3.26], "Si52": [-3.33, -1.86, -0.57], "Si48": [0.78, -3.26, -1.92], "Si63": [-1.92, -3.26, 0.78], "Si79": [-1.93, -0.49, 3.38], "Si40": [2.11, 0.84, -3.23], "Si68": [-3.35, 0.9, 2.1], "Si43": [3.54, -0.54, -1.92]}}, "change of HSE06's formation energy in a cell of twice the area, eV": 0.14, "higher_forms_without_the_electronic_search": {"r²SCAN": [{"eV_higher": 0.06, "net_spin_moment_mu_B": 0, "new_bonds_angstrom": {"Si56–O209": 1.62, "Si64–O209": 1.61}, "broken_bonds_angstrom": {"Si56–Si64": 3.19}}, {"eV_higher": 0.09, "net_spin_moment_mu_B": 0, "new_bonds_angstrom": {"Si51–O209": 1.61, "Si57–O209": 1.61}, "broken_bonds_angstrom": {"Si51–Si57": 3.2}}, {"net_spin_moment_mu_B": 0, "new_bonds_angstrom": {"Si64–O209": 1.62, "Si72–O209": 1.62}, "broken_bonds_angstrom": {"Si64–Si72": 3.13}}]}}], "to_add_to_HSE06's_formation_energies_eV": {"with O from amorphous SiO₂ that is in equilibrium with the element Si": 4.29}, "charges_tried_and_not_held": {"HSE06": {"+1": "a hole lay in the stack's own filled states, wholly or in part"}, "r²SCAN": {"+1": "a hole lay in the stack's own filled states, wholly or in part", "−2": "an electron lay in the stack's own empty states, wholly or in part"}}, "agreement_of_the_functionals": {"formation_energies_of_one_sign": "1 of 1"}, "run_times": ["r²SCAN relaxation in our DFT code, 12 runs (208 to 209 atoms): 33 to 245 s each on 16 vCPUs (AMD EPYC, Intel Xeon, Intel Xeon 6975P-C).", "search of the defect's forms with the learned potential PET-MAD, 2 runs (209 atoms): 447 to 474 s each on 16 vCPUs (AMD EPYC).", "r²SCAN single point with a search for lower states in our DFT code, 2 runs (208 to 209 atoms): 78 to 110 s each on 16 vCPUs (AMD EPYC, Intel Xeon 6975P-C).", "r²SCAN rough single points on the proposed forms in our DFT code, 3 runs (209 atoms): 42 to 282 s each on 16 vCPUs (AMD EPYC, Intel Xeon).", "relaxations with a learned potential, and not DFT, 2 runs (209 atoms): 6 to 11 s each on one shared H100.", "HSE06 relaxation in our DFT code, 3 runs (208 to 209 atoms): 212 to 676 s each on 16 vCPUs (AMD EPYC).", "HSE06 single point with a search for lower states in our DFT code (208 atoms): 25 s on one H200.", "HSE06 single point with a search for lower states in our DFT code (209 atoms): 760 s on 16 vCPUs (AMD EPYC).", "HISS single point with a search for lower states in our DFT code (209 atoms): 1,017 s on 16 vCPUs (Intel Xeon 6975P-C).", "HISS single point with a search for lower states in our DFT code (208 atoms): 53 s on one H200.", "TASK single point with a search for lower states in our DFT code, 2 runs (208 to 209 atoms): 73 to 197 s each on 16 vCPUs (AMD EPYC, Intel Xeon Platinum 8488C).", "HSE06 relaxation in our DFT code (416 atoms): 31 s on one H200.", "HSE06 relaxation in our DFT code (417 atoms): 948 s on 32 vCPUs (Intel Xeon)."]}